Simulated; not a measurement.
{"formula": "Mn2HfSe4", "space_group": "P4_122", "property": "orbital make-up of the electronic states", "method": {"name": "r²SCAN, with Löwdin's projections of the states", "program": "our DFT code", "known_error": "In our tests on 61 crystals, our DFT code and VASP agreed within 0.05 eV on a centre and 1 point on a share nine times in ten, but another choice of orbitals often changes a share by 10 to 60% of itself, and typically moves a centre by 0.1 eV, or by 0.3 for an early metal's d and 0.7 for a metal's p."}, "notes": ["Our DFT code projects the states on free atoms' orbitals, made orthogonal by Löwdin's method, and our own script averages over energy, so counts and shares are approximate.", "A shell's centre is the mean energy of the middle 80% of its filled states, over all its element's atoms, and its marks are the means around their 10% and 90% points. Its count includes its share of the bonds, so a formally empty shell has one too.", "Energies are from the valence-band top, and states are counted down to −12 eV, or −17 for Hf 5d and Se 4p. A shell may have gaps between its marks, so its centre is a mean and needn't be a level. Weight in a distant band can pull a mark far out, and the centre too.", "The shares of the highest filled and the lowest empty state are means over any states that are degenerate with them. Those within 0.3 eV can differ, since a flatter band nearby can outweigh that state.", "The rest of the states lies in shells that aren't named, such as most elements' outer s, or in no orbital, as between the atoms. Most metals' empty p shells aren't projected on, so their neighbours' counts and shares take in part of that weight.", "These states are calculated without spin–orbit coupling, which would split Hf 5d and Se 4p.", "The remaining notes are on the crystal's structure and ground state.", "r²SCAN can choose the wrong magnetic order, or give one to a crystal that really has none."], "caution": "The crystal's structure or ground state is in some doubt; see the notes after the results.", "values": {"filled_shells": {"Mn 3d": {"electrons_per_atom": 5.3, "centre_eV": -3.1, "lower_mark_eV": -4.3, "upper_mark_eV": -1.3}, "Hf 5d": {"electrons_per_atom": 2.6, "centre_eV": null, "lower_mark_eV": null, "upper_mark_eV": -1.7}, "Se 4p": {"electrons_per_atom": 4.9, "centre_eV": -3.07, "lower_mark_eV": -4.9, "upper_mark_eV": -1.1}}, "shares_within_0.3_eV_of_the_valence_band_top_percent": {"Se 4p": 64, "Mn 3d": 29, "Hf 5d": 3, "the rest": 3}, "shares_within_0.3_eV_of_the_conduction_band_bottom_percent": {"Hf 5d": 56, "Mn 3d": 12, "Se 4p": 8, "the rest": 24}, "shares_of_the_highest_filled_state_percent": {"Se 4p": 69, "Mn 3d": 28, "Hf 5d": 1, "the rest": 2}, "shares_of_the_lowest_empty_state_percent": {"Hf 5d": 55, "Mn 3d": 13, "Se 4p": 4, "the rest": 28}}, "structure": {"cell": {"a": 7.827, "c": 10.983}, "sites": [["Mn", "4a", 0, 0.2482, 0], ["Mn", "4c", 0.249, 0.249, 0.375], ["Hf", "4b", 0.5, 0.2378, 0], ["Se", "8d", 0.014, 0.2507, 0.7546], ["Se", "8d", 0.255, 0.4861, 0.9931]], "relaxed_in": "r²SCAN", "starting_structure": "a calculated one from the Alexandria database"}, "ground_state": {"method": "r²SCAN", "program": "our DFT code", "energy_above_hull_meV_per_atom": 42, "magnetic_order": "ferrimagnetic"}, "notes_on_the_results": {"notes": ["Part of Hf 5d lies far down, among the s bands, which pull its lower mark down to −11.3 eV, and can pull its centre too, which comes out at −4.06 eV, so neither is given as a value.", "The remaining notes are on the crystal's structure and ground state.", "Without a U, the gap in r²SCAN of a compound with moments on an open d shell can be several times too narrow."]}, "run_times": {"this_property": ["Our DFT code, r²SCAN single point with density of states (28 atoms, 48 k-points, 245-point k-mesh for the density of states, spin-polarised): 7.5 min on 16 vCPUs (Intel Xeon)."]}}